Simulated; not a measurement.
{"formula": "V2C", "space_group": "Pnma", "property": "orbital make-up of the electronic states", "method": {"name": "r²SCAN, with Löwdin's projections of the states", "program": "our DFT code", "known_error": "In our tests on 61 crystals, our DFT code and VASP agreed within 0.05 eV on a centre and 1 point on a share nine times in ten, but another choice of orbitals often changes a share by 10 to 60% of itself, and typically moves a centre by 0.1 eV, or by 0.3 for an early metal's d and 0.7 for a metal's p."}, "notes": ["Our DFT code projects the states on free atoms' orbitals, made orthogonal by Löwdin's method, and our own script averages over energy, so counts and shares are approximate.", "A shell's centre is the mean energy of the middle 80% of its filled states, over all its element's atoms, and its marks are the means around their 10% and 90% points. Its count includes its share of the bonds, so a formally empty shell has one too.", "Energies are from the Fermi level, and states are counted down to −17 eV. A shell may have gaps between its marks, so its centre is a mean and needn't be a level. Weight in a distant band can pull a mark far out, and the centre too.", "Densities of states are of both spins, and are converged to about 5%, except beside narrow peaks and in dips. Those at the Fermi level are averaged over about 0.1 eV, so beside a steep edge they take in its tail.", "The rest of the states lies in shells that aren't named, such as most elements' outer s, or in no orbital, as between the atoms. Most metals' empty p shells aren't projected on, so their neighbours' counts and shares take in part of that weight."], "values": {"filled_shells": {"V 3d": {"electrons_per_atom": 3.9, "centre_eV": -2.22, "lower_mark_eV": -5.9, "upper_mark_eV": -0.5}, "C 2p": {"electrons_per_atom": 3.3, "centre_eV": -4.39, "lower_mark_eV": -5.8, "upper_mark_eV": -2.8}}, "states_at_the_fermi_level_per_eV_per_atom": 0.27, "mean_states_per_eV_per_atom_in_ranges_from_the_fermi_level": {"−1.5 to 0 eV": 0.79, "−0.3 to 0 eV": 0.34, "0 to 0.3 eV": 0.44, "0 to 1.5 eV": 0.67}, "shares_at_the_fermi_level_percent": {"V 3d": 96, "C 2p": 2, "the rest": 3}, "states_at_the_fermi_level_per_eV_per_atom_of_its_element": {"V 3d": 0.39, "C 2p": 0.015}}, "structure": {"cell": {"a": 10.042, "b": 2.852, "c": 4.513}, "sites": [["V", "4c", 0.0465, 0.25, 0.2481], ["V", "4c", 0.2013, 0.25, 0.7294], ["C", "4c", 0.3738, 0.25, 0.4892]], "relaxed_in": "r²SCAN", "starting_structure": "a calculated one from the Alexandria database"}, "ground_state": {"method": "r²SCAN", "program": "our DFT code", "energy_above_hull_meV_per_atom": 0, "magnetic_order": "none"}, "notes_on_the_results": {"notes": ["Within 1.5 eV of the Fermi level the density of states, per eV and atom and averaged over about 0.1 eV, is highest (1.32) at −0.65 eV. It stays above half of that from −0.88 to −0.33 eV. Within 1.5 eV of the Fermi level it is lowest (0.24) at −0.05 eV."]}, "run_times": {"this_property": ["Our DFT code, r²SCAN single point with density of states (12 atoms, 384 k-points, 2,415-point k-mesh for the density of states): 27 s on 16 vCPUs (AMD EPYC)."]}}